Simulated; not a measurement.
{"formula": "C5H11N13O7", "space_group": "P-1", "property": "electric field gradients and quadrupole couplings", "method": {"name": "r²SCAN+rVV10", "program": "dft", "known_error": "In our tests on 74 crystals, 83 quadrupole couplings of various elements lay typically 10% from the measured ones, and within 25% four times in five, though small ones can be far off."}, "notes": ["The gradients are for atoms at rest. Vzz is the tensor's principal value of largest size. A coupling is the size of eQVzz/h, for the isotope's tabulated quadrupole moment Q (Stone, IAEA, INDC(NDS)-0833, 2021). A site's number counts its element's sites in the structure's order.", "Our tests had no ²H, and no ¹⁴N in a molecule. Where water or a CH₃, NH₃ or NH₄ group turns, a measured coupling is an average, and can be far smaller.", "The remaining notes are on the crystal's structure and ground state.", "In a crystal of molecules, the gap in r²SCAN+rVV10 was typically 35 to 45% narrower than by G₀W₀ in our tests."], "caution": "Some of these results are doubtful; see the notes after them.", "structure": {"cell": {"a": 6.253, "b": 9.647, "c": 11.062, "alpha": 77.82, "beta": 76.99, "gamma": 88.97}, "sites": [["C", "2i", 0.1405, 0.0407, 0.1406], ["C", "2i", 0.1653, 0.8231, 0.2424], ["C", "2i", 0.2163, 0.6749, 0.2687], ["C", "2i", 0.3144, 0.4658, 0.2336], ["C", "2i", 0.3411, 0.3438, 0.4201], ["H", "2i", -0.0041, 0.1056, 0.3184], ["H", "2i", 0.1069, 0.2489, 0.073], ["H", "2i", 0.1174, 0.825, 0.5018], ["H", "2i", 0.1491, 0.7022, 0.6157], ["H", "2i", 0.2159, 0.1508, 0.9573], ["H", "2i", 0.2047, 0.6082, 0.0043], ["H", "2i", 0.2594, 0.8802, 0.0387], ["H", "2i", 0.294, 0.3739, 0.6005], ["H", "2i", 0.3923, 0.2075, 0.5766], ["H", "2i", 0.4642, 0.6493, 1.0017], ["H", "2i", 0.4641, 0.1702, 0.3367], ["O", "2i", 0.0837, 0.6084, 0.8536], ["O", "2i", 0.1345, 0.8046, 0.5891], ["O", "2i", 0.2032, 0.5224, 0.6857], ["O", "2i", 0.2436, 0.4063, 0.87], ["O", "2i", 0.3235, 0.1407, 0.7944], ["O", "2i", 0.379, 0.9153, 0.8542], ["O", "2i", 0.4557, 0.0166, 0.6542], ["N", "2i", 0.0701, 0.0291, 0.2665], ["N", "2i", 0.0852, 0.8936, 0.3302], ["N", "2i", 0.1483, 0.1544, 0.0501], ["N", "2i", 0.1772, 0.5117, 0.8047], ["N", "2i", 0.2021, 0.9097, 0.1239], ["N", "2i", 0.2178, 0.6011, 0.383], ["N", "2i", 0.2702, 0.5983, 0.1743], ["N", "2i", 0.2789, 0.4707, 0.3587], ["N", "2i", 0.3041, 0.6569, 0.0458], ["N", "2i", 0.3437, 0.3061, 0.5408], ["N", "2i", 0.3853, 0.0236, 0.7687], ["N", "2i", 0.3867, 0.3462, 0.2077], ["N", "2i", 0.4006, 0.2702, 0.328]], "relaxed_in": "r²SCAN+rVV10", "starting_structure": "a measured one from the Crystallography Open Database"}, "values": {"sites": {"C1": {"Vzz_1e21_V_per_m2": -1.33, "asymmetry": 0.94}, "C2": {"Vzz_1e21_V_per_m2": -1.32, "asymmetry": 0.73}, "C3": {"Vzz_1e21_V_per_m2": -1.64, "asymmetry": 0.25}, "C4": {"Vzz_1e21_V_per_m2": 1.32, "asymmetry": 0.62}, "C5": {"Vzz_1e21_V_per_m2": -1.22, "asymmetry": 0.58}, "H1": {"Vzz_1e21_V_per_m2": 1.71, "asymmetry": 0.32, "isotope": "2H", "quadrupole_coupling_size_MHz": 0.118, "highest_NQR_line_MHz": 0.098}, "H2": {"Vzz_1e21_V_per_m2": 3.51, "asymmetry": 0.17, "isotope": "2H", "quadrupole_coupling_size_MHz": 0.242, "highest_NQR_line_MHz": 0.192}, "H3": {"Vzz_1e21_V_per_m2": 3.71, "asymmetry": 0.12, "isotope": "2H", "quadrupole_coupling_size_MHz": 0.256, "highest_NQR_line_MHz": 0.2}, "H4": {"Vzz_1e21_V_per_m2": 3.51, "asymmetry": 0.12, "isotope": "2H", "quadrupole_coupling_size_MHz": 0.242, "highest_NQR_line_MHz": 0.189}, "H5": {"Vzz_1e21_V_per_m2": 2.86, "asymmetry": 0.2, "isotope": "2H", "quadrupole_coupling_size_MHz": 0.198, "highest_NQR_line_MHz": 0.159}, "H6": {"Vzz_1e21_V_per_m2": 3.13, "asymmetry": 0.2, "isotope": "2H", "quadrupole_coupling_size_MHz": 0.216, "highest_NQR_line_MHz": 0.173}, "H7": {"Vzz_1e21_V_per_m2": 2.9, "asymmetry": 0.12, "isotope": "2H", "quadrupole_coupling_size_MHz": 0.201, "highest_NQR_line_MHz": 0.156}, "H8": {"Vzz_1e21_V_per_m2": 3.08, "asymmetry": 0.19, "isotope": "2H", "quadrupole_coupling_size_MHz": 0.213, "highest_NQR_line_MHz": 0.17}, "H9": {"Vzz_1e21_V_per_m2": 3.13, "asymmetry": 0.19, "isotope": "2H", "quadrupole_coupling_size_MHz": 0.216, "highest_NQR_line_MHz": 0.172}, "H10": {"Vzz_1e21_V_per_m2": 3.4, "asymmetry": 0.16, "isotope": "2H", "quadrupole_coupling_size_MHz": 0.235, "highest_NQR_line_MHz": 0.186}, "H11": {"Vzz_1e21_V_per_m2": 2.72, "asymmetry": 0.22, "isotope": "2H", "quadrupole_coupling_size_MHz": 0.188, "highest_NQR_line_MHz": 0.151}, "O1": {"Vzz_1e21_V_per_m2": 21.4, "asymmetry": 0.87, "isotope": "17O", "quadrupole_coupling_size_MHz": 13.3, "highest_NQR_line_MHz": 3.58}, "O2": {"Vzz_1e21_V_per_m2": -13.7, "asymmetry": 0.78, "isotope": "17O", "quadrupole_coupling_size_MHz": 8.47, "highest_NQR_line_MHz": 2.32}, "O3": {"Vzz_1e21_V_per_m2": 22.0, "asymmetry": 0.67, "isotope": "17O", "quadrupole_coupling_size_MHz": 13.6, "highest_NQR_line_MHz": 3.8}, "O4": {"Vzz_1e21_V_per_m2": 21.2, "asymmetry": 0.97, "isotope": "17O", "quadrupole_coupling_size_MHz": 13.1, "highest_NQR_line_MHz": 3.49}, "O5": {"Vzz_1e21_V_per_m2": 21.5, "asymmetry": 0.8, "isotope": "17O", "quadrupole_coupling_size_MHz": 13.3, "highest_NQR_line_MHz": 3.64}, "O6": {"Vzz_1e21_V_per_m2": 21.3, "asymmetry": 0.87, "isotope": "17O", "quadrupole_coupling_size_MHz": 13.2, "highest_NQR_line_MHz": 3.55}, "O7": {"Vzz_1e21_V_per_m2": 21.4, "asymmetry": 0.7, "isotope": "17O", "quadrupole_coupling_size_MHz": 13.2, "highest_NQR_line_MHz": 3.68}, "N1": {"Vzz_1e21_V_per_m2": 7.4, "asymmetry": 0.84, "Vzz_axis": "at 81° to the line to its nearest atom, an H", "isotope": "14N", "quadrupole_coupling_size_MHz": 3.66, "highest_NQR_line_MHz": 3.51}, "N2": {"Vzz_1e21_V_per_m2": -8.4, "asymmetry": 0.84, "Vzz_axis": "at 37° to its shortest bond (to C)", "isotope": "14N", "quadrupole_coupling_size_MHz": 4.15, "highest_NQR_line_MHz": 3.98}, "N3": {"Vzz_1e21_V_per_m2": -7.85, "asymmetry": 0.49, "Vzz_axis": "at 88° to the line to its nearest atom, an H", "isotope": "14N", "quadrupole_coupling_size_MHz": 3.88, "highest_NQR_line_MHz": 3.39}, "N4": {"Vzz_1e21_V_per_m2": 0.37, "asymmetry": 0.47, "Vzz_axis": "at 77° to its shortest bond (to O)", "isotope": "14N", "quadrupole_coupling_size_MHz": 0.185, "highest_NQR_line_MHz": 0.161}, "N5": {"Vzz_1e21_V_per_m2": -6.21, "asymmetry": 0.58, "Vzz_axis": "at 89° to the line to its nearest atom, an H", "isotope": "14N", "quadrupole_coupling_size_MHz": 3.07, "highest_NQR_line_MHz": 2.75}, "N6": {"Vzz_1e21_V_per_m2": 9.66, "asymmetry": 0.62, "Vzz_axis": "at 56° to its shortest bond (to C)", "isotope": "14N", "quadrupole_coupling_size_MHz": 4.77, "highest_NQR_line_MHz": 4.32}, "N7": {"Vzz_1e21_V_per_m2": -10.1, "asymmetry": 0.26, "Vzz_axis": "at 85° to its shortest bond (to C)", "isotope": "14N", "quadrupole_coupling_size_MHz": 4.98, "highest_NQR_line_MHz": 4.06}, "N8": {"Vzz_1e21_V_per_m2": -7.9, "asymmetry": 0.51, "Vzz_axis": "at 87° to its shortest bond (to C)", "isotope": "14N", "quadrupole_coupling_size_MHz": 3.9, "highest_NQR_line_MHz": 3.43}, "N9": {"Vzz_1e21_V_per_m2": -12.8, "asymmetry": 0.92, "Vzz_axis": "at 66° to the line to its nearest atom, an H", "isotope": "14N", "quadrupole_coupling_size_MHz": 6.31, "highest_NQR_line_MHz": 6.18}, "N10": {"Vzz_1e21_V_per_m2": -7.9, "asymmetry": 0.5, "Vzz_axis": "at 89° to the line to its nearest atom, an H", "isotope": "14N", "quadrupole_coupling_size_MHz": 3.91, "highest_NQR_line_MHz": 3.42}, "N11": {"Vzz_1e21_V_per_m2": -0.155, "asymmetry": 0.74, "Vzz_axis": "at 83° to its shortest bond (to O)", "isotope": "14N", "quadrupole_coupling_size_MHz": 0.077, "highest_NQR_line_MHz": 0.072}, "N12": {"Vzz_1e21_V_per_m2": 9.94, "asymmetry": 0.31, "Vzz_axis": "at 58° to its shortest bond (to C)", "isotope": "14N", "quadrupole_coupling_size_MHz": 4.91, "highest_NQR_line_MHz": 4.07}, "N13": {"Vzz_1e21_V_per_m2": -8.87, "asymmetry": 0.78, "Vzz_axis": "at 89° to the line to its nearest atom, an H", "isotope": "14N", "quadrupole_coupling_size_MHz": 4.38, "highest_NQR_line_MHz": 4.14}}}, "ground_state": {"method": "r²SCAN+rVV10", "program": "dft", "energy_above_hull_meV_per_atom": 401, "magnetic_order": "none"}, "notes_on_the_results": {"notes": ["By Löwdin's projections, N12's p orbital along the axis of Vzz holds 0.96 electrons, and the two across it 1.43 each on average; N7's p orbital along the axis of Vzz holds 1.55 electrons, and the two across it 1.13 each on average; N9's p orbital along the axis of Vzz holds 1.79 electrons, and the two across it 1.16 each on average. These counts move charge from anions to cations, so they compare only between sites with like neighbours, and to about 0.03 electron. In our tests such counts followed large changes of a gradient, but not always those of about 10%.", "Where the asymmetry is near 1, Vzz's sign and axis say little.", "The remaining notes are on the crystal's structure and ground state.", "Its volume ends 5% smaller than in the measured structure from which it began. The calculation leaves out thermal and zero-point expansion."]}, "run_times": {"this_property": ["r²SCAN+rVV10 single point with electric field gradients (72 atoms, 60 k-points): 40 s on 16 vCPUs (Intel Xeon).", "r²SCAN+rVV10 single point (72 atoms, 60 k-points): 64 s on 16 vCPUs (Intel Xeon).", "Together these used 28 vCPU-minutes."]}}